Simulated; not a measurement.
{"formula": "BaRhN", "space_group": "P4_2/mmc", "property": "band gap", "method": {"name": "HSE06, without phonons or spin–orbit coupling", "program": "dft", "known_error": "In our tests HSE06 closed several narrow gaps, of up to 0.3 eV, and an optical one of 0.75 eV. A zero can also be false where the real crystal has a lower symmetry."}, "notes": ["The calculation keeps the crystal's symmetry, so it could miss a gap that needs orbitals or charges to order, or atoms to pair."], "values": {"band_gap_eV": 0.0}, "structure": {"cell": {"a": 3.797, "c": 8.576}, "sites": [["Ba", "2e", 0, 0, 0.25], ["Rh", "2b", 0.5, 0.5, 0], ["N", "2c", 0, 0.5, 0]], "relaxed_in": "r²SCAN", "starting_structure": "a calculated one from the Open Quantum Materials Database"}, "ground_state": {"method": "r²SCAN", "program": "dft", "energy_above_hull_meV_per_atom": 32, "band_gap_eV": 0.0, "magnetic_order": "none"}, "notes_on_the_results": {"notes": ["The remaining notes are on the crystal's structure and ground state.", "The crystal lies 32 meV per atom above another structure of this formula, one from our own calculations in space group P4/mmm."]}, "run_times": {"this_property": ["HSE06 single point with band energies (6 atoms, 128 k-points, bands at 3 k-points): 13 s on 16 vCPUs (AMD EPYC).", "HSE06 single point (6 atoms, 128 k-points): 10 s on 16 vCPUs (AMD EPYC).", "Together these used 6.1 vCPU-minutes."]}}